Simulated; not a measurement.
{"formula": "Sc3RhIr2Sn3", "space_group": "P-62m", "property": "relaxed structure and formation energy", "method": {"name": "r²SCAN", "program": "dft", "known_error": "On alloys and other crystals with few anions or none in our tests, it missed measured formation enthalpies by 0.05 eV per atom and volumes by 1.5% on average. Its competing phases and elements may have used any of our builds. Put on one zero, their energies agreed within 0.13 meV per atom in nine of ten, but about one magnetic run in fifty ended in another state."}, "notes": ["A learned potential took the relaxation's first steps, and DFT finished it. No distortion of lower symmetry was looked for, except any that an order of spins or orbitals brings, so the crystal may be unstable against one.", "The values with spin–orbit coupling rest on a further run, with no atom moved. All the others leave it out.", "The hull is built from a list of measured and predicted phases of these elements, in the same method. Most of those were relaxed by a learned potential and then loosely by DFT, which in a few left the potential's cell as it was.", "In our tests the cohesive energies of 22 transition metals missed by 0.4 eV per atom on average, and a compound carries its elements' errors in proportion.", "The states at the Fermi level are averaged over about 0.1 eV.", "The formation energy is relative to hcp Sc (ferromagnetic in r²SCAN, unlike the real metal; the moments lower that metal by about 40 meV per Sc atom), fcc Rh, fcc Ir and grey Sn.", "Our list of phases has no other structure of this formula, so none was compared.", "r²SCAN puts grey tin, the reference for Sn, about 0.1 eV per atom too far below white tin, the metal (against the real difference in Mehl et al., arXiv:2010.07168). So a metal's formation energy can be about 0.1 eV too high for each Sn atom, as our fit to measured intermetallics also finds, with a wide scatter. That changes its energy above the hull only where elemental Sn is a competing phase."], "structure": {"cell": {"a": 7.552, "c": 3.397}, "sites": [["Sc", "3f", 0.3965, 0, 0], ["Rh", "1a", 0, 0, 0], ["Ir", "2d", "1/3", "2/3", 0.5], ["Sn", "3g", 0.7248, 0, 0.5]], "relaxed_in": "r²SCAN", "before_relaxation": {"source": "a calculated one from the Open Quantum Materials Database", "space_group": "P-62m", "cell": {"a": 7.617, "c": 3.386}, "sites": [["Sc", "3f", 0.3958, 0, 0], ["Rh", "1a", 0, 0, 0], ["Ir", "2d", "1/3", "2/3", 0.5], ["Sn", "3g", 0.7247, 0, 0.5]]}}, "values": {"formation_energy_eV_per_atom": -0.899, "energy_above_hull_meV_per_atom": 0, "cohesive_energy_eV_per_atom": 5.52, "band_gap_eV": 0.0, "states_at_fermi_level_per_eV_per_atom": 0.44, "unenhanced_sommerfeld_coefficient_mJ_per_K2_per_mol_of_atoms": 1.03, "density_g_per_cm3": 9.68, "volume_Å3_per_atom": 18.64, "magnetic_order": "none", "formation_energy_with_spin_orbit_eV_per_atom": -0.891, "band_gap_with_spin_orbit_eV": 0.0, "states_at_fermi_level_with_spin_orbit_per_eV_per_atom": 0.48, "dimensions_of_bonding": 3, "is_polar": false, "nearest_neighbours_Å": {"Rh–Sn": 2.68, "Ir–Sn": 2.76, "Sc–Ir": 2.87}, "neighbours": {"Sc": "4 Ir at 2.87 Å, 1 Rh at 2.99 Å, 6 Sn (2 at 3.01 and 4 at 3.15 Å) and 2 Sc at 3.40 Å", "Rh": "6 Sn at 2.68 Å and 3 Sc at 2.99 Å", "Ir": "3 Sn at 2.76 Å, 6 Sc at 2.87 Å and 2 Ir at 3.40 Å", "Sn": "2 Rh at 2.68 Å, 2 Ir at 2.76 Å, 6 Sc (2 at 3.01 and 4 at 3.15 Å) and 2 Sn at 3.40 Å"}, "shortest_distances_of_other_pairs_Å": {"Rh–Rh": 3.4}, "lowest_mixture_of_other_formulas": [{"formula": "ScIrSn", "space_group": "P-62m", "share_of_atoms": 0.667, "formation_energy_eV_per_atom": -0.862, "structure_is_by_analogy": true}, {"formula": "ScRhSn", "space_group": "P-62m", "share_of_atoms": 0.333, "formation_energy_eV_per_atom": -0.903, "structure_is_by_analogy": true}], "energy_above_that_mixture_meV_per_atom": -24}, "notes_on_the_results": {"notes": ["The relaxed crystal is itself among the listed phases, one from OQMD.", "No lower state came from starting with parallel spins."]}, "run_times": {"relaxation_and_ground_state": ["The learned potential PET-MAD, first guess at the structure, which DFT may not use (9 atoms): 13 s on 4 vCPUs (Intel Xeon).", "r²SCAN single point, 5 runs (9 atoms): from 8 s (275 k-points, light settings) to 21 s (735 k-points) on 4 vCPUs (AMD EPYC), summing to 81 s.", "r²SCAN relaxation (9 atoms, 275 k-points, 8 steps): 28 s on 4 vCPUs (AMD EPYC).", "r²SCAN single point with band energies (9 atoms, 324 k-points, bands at 140 k-points): 13 s on 16 vCPUs (AMD EPYC).", "r²SCAN single point with density of states (9 atoms, 144 k-points, 1,152-point k-mesh for the density of states): 23 s on 4 vCPUs (AMD EPYC).", "r²SCAN+SOC single point with density of states (9 atoms, 144 k-points, 1,152-point k-mesh for the density of states): 26 s on 16 vCPUs (AMD EPYC).", "Together these used 20 vCPU-minutes."]}}